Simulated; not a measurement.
{"formula": "Cs2PdAs2", "space_group": "Cmcm", "property": "Seebeck coefficient against doping and temperature", "of": {"carriers": "electrons"}, "method": {"name": "Boltzmann equation at a constant relaxation time, on HSE06's bands with spin–orbit coupling, as our own script fitted them to its levels and r²SCAN's", "program": "The DFT code and BoltzTraP2 26.3.1", "known_error": "In our tests on 16 doped crystals with gaps under 1 eV in r²SCAN, it missed 66 measured coefficients by 20 μV/K in the median, and nine in ten by under 70."}, "notes": ["BoltzTraP2 interpolated the bands from 365 k-points that symmetry leaves distinct, and misses further points near the edges by about 1 meV.", "Each mass is that of one parabolic band with as many electrons and the same conductivity or Seebeck coefficient.", "The values without an axis are for grains of all orientations side by side.", "While one sign of carrier conducts, the coefficient depends on how the relaxation time changes with energy, and not on its length. The second set of values has scattering in proportion to the density of states, which in doped crystals missed measurements by more, nearly always falling short, and sometimes had the wrong sign.", "The highest power factor is sought among the dopings of 10¹⁷ to 10²¹ per cm³ that give the coefficient the carriers' own sign, and leave the Fermi level within 0.5 eV of the gap.", "Doping only moves the Fermi level in the static crystal's bands, which is crude at 10²¹ per cm³. Phonon drag and polarons are left out, and whether the crystal can be so doped or so heated isn't calculated."], "caution": "The crystal's structure or ground state is in some doubt; see the notes after the results.", "values": {"net_doping_per_cm3": [1e+18, 1e+19, 1e+20, 1e+21], "seebeck_coefficient_microvolt_per_K": {"300 K": [-586, -389, -204, -66], "600 K": [-682, -484, -289, -110], "900 K": [-722, -528, -331, -141]}, "seebeck_coefficient_with_scattering_by_density_of_states_microvolt_per_K": {"300 K": [-513, -317, -138, -64], "600 K": [-627, -429, -239, -91], "900 K": [-681, -487, -292, -115]}, "seebeck_coefficient_by_axis_microvolt_per_K": {"a": {"300 K": [-599, -402, -217, -70], "600 K": [-692, -494, -298, -110], "900 K": [-726, -530, -333, -136]}, "b": {"300 K": [-565, -368, -182, -60], "600 K": [-662, -465, -271, -106], "900 K": [-712, -515, -319, -136]}, "c": {"300 K": [-578, -381, -196, -61], "600 K": [-676, -478, -284, -113], "900 K": [-720, -532, -336, -154]}}, "conductivity_over_relaxation_time_1e18_per_ohm_m_s": {"300 K": [0.036, 0.36, 3.4, 28], "600 K": [0.03, 0.3, 3.0, 26], "900 K": [0.027, 0.27, 2.7, 24]}, "conductivity_over_relaxation_time_by_axis_1e18_per_ohm_m_s": {"a": {"300 K": [0.054, 0.54, 5.3, 50], "600 K": [0.051, 0.51, 5.0, 47], "900 K": [0.047, 0.47, 4.6, 43]}, "b": {"300 K": [0.022, 0.22, 2.0, 12], "600 K": [0.016, 0.16, 1.5, 12], "900 K": [0.013, 0.13, 1.3, 11]}, "c": {"300 K": [0.031, 0.31, 2.9, 21], "600 K": [0.025, 0.24, 2.4, 20], "900 K": [0.022, 0.22, 2.1, 20]}}, "undoped_seebeck_coefficient_microvolt_per_K": {"900 K": -206}, "undoped_seebeck_coefficient_with_scattering_by_density_of_states_microvolt_per_K": {"900 K": -266}, "undoped_seebeck_coefficient_by_axis_microvolt_per_K": {"a": {"900 K": -469}, "b": {"900 K": -580}, "c": {"900 K": 208}}, "undoped_conductivity_over_relaxation_time_1e18_per_ohm_m_s": {"900 K": 0.0027}, "undoped_conductivity_over_relaxation_time_by_axis_1e18_per_ohm_m_s": {"a": {"900 K": 0.0038}, "b": {"900 K": 0.00097}, "c": {"900 K": 0.0033}}, "undoped_carriers_of_each_sign_per_cm3": {"900 K": 6e+16}, "fermi_level_above_the_conduction_band_bottom_eV": {"300 K": [-0.11, -0.05, 0.02, 0.14], "600 K": [-0.28, -0.16, -0.04, 0.13], "900 K": [-0.48, -0.3, -0.11, 0.11]}, "conductivity_mass_in_electron_masses": {"300 K": [0.79, 0.79, 0.83, 1.0], "600 K": [0.93, 0.93, 0.95, 1.1], "900 K": [1.0, 1.0, 1.1, 1.2]}, "seebeck_mass_in_electron_masses": {"300 K": [2.0, 2.1, 2.1, 2.3], "600 K": [2.2, 2.2, 2.2, 2.0], "900 K": [2.0, 2.0, 2.0, 1.9]}, "highest_power_factor_over_relaxation_time_1e10_W_per_m_K2_s": {"300 K": 17, "600 K": 36, "900 K": 51}, "doping_at_that_power_factor_per_cm3": {"300 K": 3e+20, "600 K": 5e+20, "900 K": 7e+20}, "seebeck_coefficient_at_that_power_factor_microvolt_per_K": {"300 K": -125, "600 K": -162, "900 K": -175}, "gap_of_these_bands_eV": 1.4}, "structure": {"cell": {"a": 6.997, "b": 14.956, "c": 6.332}, "sites": [["Cs", "4c", 0, 0.2081, 0.25], ["Cs", "4c", 0, 0.5893, 0.25], ["Pd", "4a", 0, 0, 0], ["As", "8g", 0.1714, 0.8979, 0.25]], "relaxed_in": "r²SCAN+rVV10", "starting_structure": "a calculated one from the Materials Project"}, "ground_state": {"method": "r²SCAN+rVV10", "program": "dft", "energy_above_hull_meV_per_atom": 0, "magnetic_order": "none"}, "notes_on_the_results": {"notes": ["The bands are r²SCAN's, corrected by a fit to HSE06's own levels at 50 k-points. Near the edges the fit misses a point that is left out of it by about 15 meV, on average.", "The bands have a gap of 1.40 eV, against a gap of 0.99 eV in r²SCAN with spin–orbit coupling.", "Within 0.3 eV of their bottom, the conduction bands have minima at a point near k = (0.57, 0, 0.3) (4 valleys), at Γ (one valley, 0.08 eV higher) and at the zone-boundary point k = (0.5, 0.5, 0) (one valley, 0.25 eV higher). Here k is in the reciprocal axes of the conventional cell. Near the valence band's top the fit misses one of HSE06's own levels by 52 meV. Valleys with a barrier of under 15 meV between them count as one.", "The undoped values hang on the gap, and the coefficient above all on the assumption that electrons and holes have the same relaxation time. At 900 K they hold only for a perfect crystal, since a real one's defects can outnumber so few carriers. At 300 and 600 K the gap is too wide for the sums to give them.", "The remaining notes are on the crystal's structure and ground state.", "At its size, the gap in r²SCAN+rVV10 is typically 20 to 40% too narrow, by our tests, and can be under half the real one."]}, "run_times": {"this_property": ["r²SCAN single point, 2 runs (10 atoms): 9 s (36 k-points) and 14 s (120 k-points) on 4 vCPUs (AMD EPYC).", "r²SCAN single point with band energies, 3 runs (10 atoms, 36 k-points): from 7 s (bands at 15 k-points) to 12 s (bands at 52 k-points) on 4 vCPUs (AMD EPYC), summing to 30 s.", "r²SCAN+SOC single point with band energies, 8 runs (10 atoms, 36 k-points): from 14 s (bands at 27 k-points) to 75 s (bands at 88 k-points) on 16 vCPUs, summing to 4.3 min.", "Gaussian-process model of a hybrid's correction to the bands, 4 runs: 2 s each on 4 vCPUs (AMD EPYC), summing to 8 s.", "HSE06+SOC single point with band energies, 6 runs (10 atoms, 3×3×3 k-mesh, light settings): from 64 s (bands at 9 k-points) to 85 s (bands at 6 k-points) on 32 vCPUs (AMD EPYC), summing to 7.5 min.", "BoltzTraP2, band interpolation and Boltzmann transport (10 atoms, 8 bands, 365 irreducible k-points): 4 s on 4 vCPUs (AMD EPYC).", "BoltzTraP2, band interpolation and search for valleys (10 atoms, 8 bands, 365 irreducible k-points): 3 s on 4 vCPUs (AMD EPYC).", "Together these used 5.3 vCPU-hours."]}}